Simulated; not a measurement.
{"molecule": "MoH5", "what": "How molybdenum pentahydride ionises, takes up an electron and breaks into ions, in the gas", "formula": "H5Mo", "about": "Each species is calculated as one molecule in vacuum, in its lowest form found. Molecules are chosen to fill series, and some have never been made.", "series": ["The ions of MH5, in the gas", "The ions of MoX5, in the gas", "The ions of MoHₙ, in the gas", "The ions of MoH₅₋ₙFₙ, in the gas", "The ions of MoH₅₋ₙClₙ, in the gas", "Ions by the loss of H from MH5, in the gas", "Ions by the loss of X from MoX5, in the gas", "Ions by the loss of H from MoHₙ, in the gas", "Ions by the loss of H from MoH₅₋ₙFₙ, in the gas", "Ions by the loss of H from MoH₅₋ₙClₙ, in the gas"], "method": {"program": "PySCF 2.15.1, with density fitting. Our own code converges most of its orbitals, by direct minimisation, moves the atoms, and does some of its sums in a faster order.", "structures": "Relaxed in ωB97X-D3(BJ) and def2-TZVP (def2-SVP on C and H past 12 atoms), with core potentials beyond Kr, and with diffuse s and p functions for an anion. Differences of its forces gave the harmonic vibrations. Hirshfeld's charges and spins rest on spherical, spin-restricted Hartree–Fock atoms in their ground configurations, with fractional fillings.", "search": "A neutral's shapes, conformers and spins were searched with the learned potential OrbMol-v2, and then with DFT. Each ion was relaxed in its likely spins, first in def2-SVP, from the neutral's structure, from forms that the potential proposed and, with up to 8 atoms, from stretched and bent ones. It's the lowest form that any start reached, even if its bonds changed. Other isomers weren't searched for, and may lie lower.", "energies": "Differences of single points on those structures, with all electrons and scalar relativity (X2C), in x2c-TZVPPall with diffuse s, p and d functions (on H, x2c-TZVPall with a diffuse s). Each electronic state is the lowest found in ωB97X-D3(BJ), and the other methods start from it. Open shells are unrestricted, and so is a singlet where that was found to lower it. The main method is ωB97M-V, whose VV10 term is added after convergence, and B2GP-PLYP is a double hybrid. Each species has the spin that is lowest in ωB97M-V, unless all three other functionals put another lower. PBE0, and r²SCAN more so, tend to spread a hole or an extra electron too widely, which makes such ions too stable. An anion counts only if it holds its electron, in ωB97M-V and at its own structure, since the energy of one that doesn't depends on the basis.", "CCSD(T)": "On BHandHLYP's determinant of the same state, in x2c-QZVPPall with diffuse s to f functions (on H, x2c-TZVPPall with diffuse s and p). The empty orbitals are cut to the natural ones with fillings over about 10⁻⁴, and MP2 adds the rest. The valence is correlated, with the outer core of groups 1 to 12 and the filled d shell of groups 13 and 14. It isn't extrapolated to a complete basis.", "shared_terms": "Every method's value includes the same spin–orbit shift, from two-component X2C with Boettger's screening, in a split-valence basis, with 30% exact and 70% non-collinear Slater exchange, whose spin part is scaled where a transition metal's spin would otherwise change. In tests that scaling itself lowered a state by up to 0.14 eV (2% of an ionisation energy), and which states had it isn't recorded. The shift can also miss much of a degenerate level's lowering, which matters most in small radicals of heavy metals. Adiabatic values and thresholds are for 0 K, with the same unscaled zero-point energies. Vertical ones have none. An affinity is positive where the anion lies below the neutral.", "neutrals_whose_search_was_refined_in_PBE0-D3(BJ)_in_dft": ["MoH5", "MoH4"]}, "checks_against_measurements": ["On 24 measured vertical ionisation energies of transition metals' compounds (d⁰ and d¹⁰ halides and oxides, metallocenes and two carbonyls), ωB97M-V is off by a mean of 0.22 eV (2.3%), which passes the limit of 5% that was set beforehand, as do its trends. It had no case like this one, so this counts as unchecked.", "On 23 measured adiabatic ionisation energies of transition metals' compounds (small oxides, carbonyls, Cp compounds and three monofluorides), ωB97M-V is off by a mean of 0.22 eV (2.9%), which passes the limit of 5% that was set beforehand, as do its trends. It had no case like this one, so this counts as unchecked.", "On 36 measured adiabatic electron affinities of transition metals' compounds (mostly oxides and carbonyls, with only two halides), ωB97M-V is off by a mean of 0.20 eV (9.8%), which passes the limit of 12% that was set beforehand, as do its trends. It had no case like this one, so this counts as unchecked.", "On 14 measured vertical detachment energies (two thirds of them of metal halides' closed-shell anions), ωB97M-V is off by a mean of 0.13 eV (2.7%), but that is too few to judge. It gave no value for 1 more. Its mean signed error is -2.0%, and its largest is 0.22 eV. Its differences between related molecules are 17% off, and 5 of the 5 that are clearly not zero have the right sign. The other methods' mean errors are PBE0-D3(BJ) 11.1% on 14, r²SCAN-D4 15.0% on 14, B2GP-PLYP-D3(BJ) 5.4% on 14, CCSD(T) 1.2% on 14.", "On 16 measured thresholds of dissociative ionisation (of halomethanes, three hydrides and three carbonyls), ωB97M-V is off by a mean of 0.25 eV (2.1%), which passes the limit of 3% that was set beforehand, as do its trends. It had no case like this one, so this counts as unchecked.", "Vertical affinities and the other thresholds have no check of their own."], "check_of_the_search": "120 of these molecules, of up to 25 atoms, were drawn at random and calculated again from other starts, with twice the search. Of 63 main-group ones, 59 kept their ionisation energies and adiabatic affinity within 0.05 eV (about 0.5% of an ionisation energy), and in 1 a value changed by over 0.2 eV or only one search found the ion. Of 57 with a transition metal, 54 kept their ionisation energies and adiabatic affinity within 0.05 eV (about 0.5% of an ionisation energy), and in none a value changed by over 0.2 eV or only one search found the ion.", "check_in_a_second_code": "Psi4 1.11 repeated ωB97M-V's single points for 56 small molecules drawn at random, from its own first guess and with no search for the electronic state. Of 99 adiabatic ionisation energies and affinities, 88 agree within 0.02 eV (about 0.2% of an ionisation energy, or 1% of an affinity), and 9 differ by over 0.1 eV. In 8 of those Psi4's total energies are the higher, as they would be if it stopped in a higher state. The median difference is 0.3 meV. ", "ionisation": {"vertical_ionisation_energy": {"eV": {"ωB97M-V": 8.97, "PBE0-D3(BJ)": 9.04, "r²SCAN-D4": 9.07, "B2GP-PLYP-D3(BJ)": 9.0, "CCSD(T)": 8.97}, "agreement": "They agree on its sign, and span 0.10 eV (1% of ωB97M-V's).", "of_which_eV": {"spin–orbit": 0.0}}, "adiabatic_ionisation_energy": {"the_ion_is": "rearranged", "eV": {"ωB97M-V": 7.37, "PBE0-D3(BJ)": 7.45, "r²SCAN-D4": 7.69, "B2GP-PLYP-D3(BJ)": 7.42, "CCSD(T)": 7.52}, "agreement": "They agree on its sign, and span 0.32 eV (4% of ωB97M-V's).", "of_which_eV": {"zero-point": 0.08, "spin–orbit": 0.0}}, "the_ion's_relaxation_from_the_neutral's_structure_in_ωB97M-V_eV": -1.68, "the_orbital_that_is_emptied_in_ωB97M-V": {"percent_on": {"Mo 4d": 96}, "rms_radius_Å": 1.1, "without_that_electron_it_is_a": "singlet"}, "notes": ["MoH5⁺ has 2 new H–H contacts at a bonding distance (0.86 Å).", "A spectrum is unlikely to show the adiabatic value, since that form is so unlike the neutral, and a barrier may lie between them.", "In the search's def2-SVP, the lowest form with the neutral's bonds is a singlet 1.5 eV higher, which may not be a minimum."]}, "attachment": {"vertical_electron_affinity": {"eV": {"ωB97M-V": 0.88, "PBE0-D3(BJ)": 0.86, "r²SCAN-D4": 0.86, "B2GP-PLYP-D3(BJ)": 0.81, "CCSD(T)": 0.9}, "agreement": "They agree on its sign, and span 0.09 eV (10% of ωB97M-V's).", "of_which_eV": {"spin–orbit": 0.01}}, "adiabatic_electron_affinity": {"eV": {"ωB97M-V": 1.6, "PBE0-D3(BJ)": 1.49, "r²SCAN-D4": 1.48, "B2GP-PLYP-D3(BJ)": 1.46, "CCSD(T)": 1.56}, "agreement": "They agree on its sign, and span 0.14 eV (9% of ωB97M-V's).", "of_which_eV": {"zero-point": 0.2, "spin–orbit": 0.0}}, "anion's_vertical_detachment_energy": {"eV": {"ωB97M-V": 2.58, "PBE0-D3(BJ)": 2.53, "r²SCAN-D4": 2.51, "B2GP-PLYP-D3(BJ)": 2.52, "CCSD(T)": 2.55}, "agreement": "They agree on its sign, and span 0.07 eV (3% of ωB97M-V's).", "of_which_eV": {"spin–orbit": 0.0}}, "the_ion's_relaxation_from_the_neutral's_structure_in_ωB97M-V_eV": -0.52, "the_extra_electron's_orbital_in_the_relaxed_anion_in_ωB97M-V": {"percent_on": {"Mo 4d": 74, "H 1s": 19}, "rms_radius_Å": 1.5, "without_that_electron_it_is_a": "doublet"}}, "breaking": {"a_threshold_is": "The least energy that an electron has to bring, for two parts at rest in their lowest forms. An ion can appear later than that, since no barrier or rate of breaking is calculated, and attachment happens only at the molecule's resonances, which aren't calculated either. A negative threshold means that the step gives out energy. To break a bond into neutrals or an ion pair, an electron usually has to excite the molecule first, which can take several eV more than the energy given. Only the breaks that are listed were calculated, and another, such as one within a ligand or the loss of H2 or HX, may need less.", "breaks": [{"parts": [{"species": "MoH4", "name": "molybdenum tetrahydride", "spins": {"MoH4": "triplet", "MoH4⁺": "quartet", "MoH4⁻": "quartet"}, "in_ωB97M-V_eV": {"adiabatic ionisation energy, to MoH4⁺ (rearranged)": 7.93, "adiabatic electron affinity": 1.28}, "notes": ["MoH4⁺ has 1 new H–H contact at a bonding distance (0.80 Å).", "In the search's def2-SVP, the lowest form with the neutral's bonds is a doublet 1.3 eV higher, which may not be a minimum."]}, {"species": "H", "name": "hydrogen atom", "spins": {"H": "doublet", "H⁺": "singlet", "H⁻": "singlet"}, "in_ωB97M-V_eV": {"adiabatic ionisation energy": 13.45, "adiabatic electron affinity": 0.76}}], "thresholds": [{"bond dissociation energy at 0 K": "MoH5 → MoH4 + H", "eV": {"ωB97M-V": 2.07, "PBE0-D3(BJ)": 2.03, "r²SCAN-D4": 2.09, "B2GP-PLYP-D3(BJ)": 2.07, "CCSD(T)": 2.16}, "agreement": "They agree on its sign, and span 0.13 eV (6% of ωB97M-V's).", "of_which_eV": {"zero-point": -0.26, "spin–orbit": 0.0}}, {"dissociative ionisation": "e⁻ + MoH5 → MoH4⁺ (rearranged) + H + 2 e⁻", "eV": {"ωB97M-V": 10.0, "PBE0-D3(BJ)": 9.94, "r²SCAN-D4": 10.18, "B2GP-PLYP-D3(BJ)": 9.95, "CCSD(T)": 10.06}, "agreement": "They agree on its sign, and span 0.24 eV (2% of ωB97M-V's).", "of_which_eV": {"zero-point": -0.2, "spin–orbit": 0.0}, "dissociation_energy_of_MoH5⁺_into_these_in_ωB97M-V_eV": 2.63}, {"dissociative ionisation": "e⁻ + MoH5 → MoH4 + H⁺ + 2 e⁻", "eV": {"ωB97M-V": 15.53, "PBE0-D3(BJ)": 15.67, "r²SCAN-D4": 15.7, "B2GP-PLYP-D3(BJ)": 15.64, "CCSD(T)": 15.76}, "agreement": "They agree on its sign, and span 0.23 eV (1% of ωB97M-V's).", "of_which_eV": {"zero-point": -0.26, "spin–orbit": 0.0}, "dissociation_energy_of_MoH5⁺_into_these_in_ωB97M-V_eV": 8.16}, {"dissociative attachment": "e⁻ + MoH5 → MoH4⁻ + H", "eV": {"ωB97M-V": 0.8, "PBE0-D3(BJ)": 0.81, "r²SCAN-D4": 0.94, "B2GP-PLYP-D3(BJ)": 0.9, "CCSD(T)": 0.86}, "agreement": "They agree on its sign, and span 0.14 eV (17% of ωB97M-V's).", "of_which_eV": {"zero-point": -0.41, "spin–orbit": 0.0}, "dissociation_energy_of_MoH5⁻_into_these_in_ωB97M-V_eV": 2.4}, {"dissociative attachment": "e⁻ + MoH5 → MoH4 + H⁻", "eV": {"ωB97M-V": 1.31, "PBE0-D3(BJ)": 1.45, "r²SCAN-D4": 1.42, "B2GP-PLYP-D3(BJ)": 1.56, "CCSD(T)": 1.44}, "agreement": "They agree on its sign, and span 0.25 eV (19% of ωB97M-V's).", "of_which_eV": {"zero-point": -0.26, "spin–orbit": 0.0}, "dissociation_energy_of_MoH5⁻_into_these_in_ωB97M-V_eV": 2.91}, {"ion pair": "e⁻ + MoH5 → MoH4⁺ (rearranged) + H⁻ + e⁻", "eV": {"ωB97M-V": 9.24, "PBE0-D3(BJ)": 9.35, "r²SCAN-D4": 9.5, "B2GP-PLYP-D3(BJ)": 9.44, "CCSD(T)": 9.34}, "agreement": "They agree on its sign, and span 0.26 eV (3% of ωB97M-V's).", "of_which_eV": {"zero-point": -0.2, "spin–orbit": 0.0}}]}], "notes": ["In ωB97M-V the lowest dissociative ionisation here is e⁻ + MoH5 → MoH4⁺ (rearranged) + H + 2 e⁻, at 10.00 eV. It's the lowest in the other methods too.", "Of the thresholds given, the lowest whose ion keeps its own bonds is e⁻ + MoH5 → MoH4 + H⁺ + 2 e⁻, at 15.53 eV.", "In ωB97M-V the lowest dissociative attachment here is e⁻ + MoH5 → MoH4⁻ + H, at 0.80 eV. It's the lowest in the other methods too."]}, "structures": [{"species": "MoH5", "spin": "doublet", "⟨S²⟩_in_ωB97M-V": 0.76, "in_ωB97X-D3(BJ)": {"parts": [{"part": "Mo", "count": 1, "Hirshfeld_charge_e": 0.53, "Hirshfeld_spin": 0.98}, {"part": "H", "count": 2, "distances_Å": {"Mo–H": 1.643}, "Hirshfeld_charge_e": -0.07, "Hirshfeld_spin": 0.0}, {"part": "H", "count": 2, "distances_Å": {"Mo–H": 1.677}, "Hirshfeld_charge_e": -0.12, "Hirshfeld_spin": 0.0}, {"part": "H", "count": 1, "distances_Å": {"Mo–H": 1.704}, "Hirshfeld_charge_e": -0.14, "Hirshfeld_spin": 0.0}], "angles_degrees": {"H–Mo–H": [57, 70, 113, 115, 116, 117]}, "zero_point_energy_eV": 0.934, "harmonic_wavenumbers_cm⁻¹": "341 472 778 806 830 886 919 1929 1961 1983 2075 2083", "atoms_Å": "Mo 0.000 0.000 0.000; H -1.037 0.129 -1.268; H -1.479 -0.678 0.406; H 0.384 1.405 0.830; H 1.281 -1.089 -0.278; H -0.009 1.277 -1.034"}}, {"species": "MoH5⁺", "spin": "triplet", "⟨S²⟩_in_ωB97M-V": 2.01, "spins_relaxed": ["singlet", "triplet"], "electronic_energies_of_other_low_spins_over_this_one_eV": {"singlet": {"ωB97M-V": 0.38, "PBE0-D3(BJ)": 0.41, "r²SCAN-D4": 0.42, "B2GP-PLYP-D3(BJ)": 0.41, "note": "This is a mixture of spins (⟨S²⟩ is 1.00 in ωB97M-V), so the pure singlet's gap may differ much. It's probably about twice as large."}}, "starts_relaxed": {"by the learned potential": 40, "by DFT": 18}, "in_ωB97X-D3(BJ)": {"parts": [{"part": "Mo", "count": 1, "Hirshfeld_charge_e": 0.84, "Hirshfeld_spin": 1.91}, {"part": "H", "count": 4, "distances_Å": {"Mo–H": 1.789}, "Hirshfeld_charge_e": 0.06, "Hirshfeld_spin": 0.02}, {"part": "H", "count": 1, "distances_Å": {"Mo–H": 1.647}, "Hirshfeld_charge_e": -0.06, "Hirshfeld_spin": 0.02}], "angles_degrees": {"H–Mo–H": [28, 60, 81, 85, 88, 115]}, "zero_point_energy_eV": 1.012, "harmonic_wavenumbers_cm⁻¹": "354 404 542 673 764 1021 1149 1788 1810 2066 2872 2887", "atoms_Å": "Mo 0.000 0.000 0.000; H -1.062 -0.325 -1.402; H -1.343 -0.874 -0.805; H 0.782 1.280 -0.983; H 0.982 -1.034 -0.823; H 0.187 0.947 -1.506"}}, {"species": "MoH5⁻", "spin": "triplet", "⟨S²⟩_in_ωB97M-V": 2.02, "spins_relaxed": ["singlet", "triplet"], "electronic_energies_of_other_low_spins_over_this_one_eV": {"singlet": {"ωB97M-V": 0.29, "PBE0-D3(BJ)": 0.31, "r²SCAN-D4": 0.32, "B2GP-PLYP-D3(BJ)": 0.3, "note": "This is a mixture of spins (⟨S²⟩ is 0.89 in ωB97M-V), so the pure singlet's gap may differ much. It's probably about twice as large."}}, "starts_relaxed": {"by the learned potential": 40, "by DFT": 18}, "in_ωB97X-D3(BJ)": {"parts": [{"part": "Mo", "count": 1, "Hirshfeld_charge_e": 0.09, "Hirshfeld_spin": 1.9}, {"part": "H", "count": 2, "distances_Å": {"Mo–H": 1.728}, "Hirshfeld_charge_e": -0.2, "Hirshfeld_spin": 0.02}, {"part": "H", "count": 1, "distances_Å": {"Mo–H": 1.718}, "Hirshfeld_charge_e": -0.2, "Hirshfeld_spin": 0.02}, {"part": "H", "count": 1, "distances_Å": {"Mo–H": 1.883}, "Hirshfeld_charge_e": -0.3, "Hirshfeld_spin": 0.03}, {"part": "H", "count": 1, "distances_Å": {"Mo–H": 1.7}, "Hirshfeld_charge_e": -0.18, "Hirshfeld_spin": 0.0}], "angles_degrees": {"H–Mo–H": [69, 75, 89, 105, 115, 116, 118, 158]}, "zero_point_energy_eV": 0.735, "harmonic_wavenumbers_cm⁻¹": "152 179 423 430 529 709 833 1374 1747 1778 1827 1883", "atoms_Å": "Mo 0.000 0.000 0.000; H -0.702 -0.597 -1.462; H -1.453 -0.780 0.479; H 0.695 1.256 1.219; H 1.031 -1.280 -0.508; H -0.206 1.246 -1.138"}}], "run_times": ["ωB97X-D3(BJ) relaxations of a neutral species, with its vibrations, and its single points in four functionals and with spin–orbit coupling, and its ions at that structure, its Hartree–Fock orbitals and its dipole in small fields, in PySCF, 3 runs (1 to 6 atoms): 6 to 222 s each on 4 vCPUs (AMD EPYC).", "CCSD(T) in a quadruple-zeta basis, in PySCF, 9 runs (1 to 6 atoms): 4 to 115 s each on 4 vCPUs (AMD EPYC, Intel Xeon).", "search over the ions' shapes, conformers and spins, with the learned potential OrbMol-v2, 2 runs (5 to 6 atoms): 25 to 71 s each on 4 vCPUs (AMD EPYC).", "ωB97X-D3(BJ) relaxations of a cation, with its vibrations, and its single points in four functionals and with spin–orbit coupling, in PySCF, 3 runs (1 to 6 atoms): 4 to 528 s each on 4 vCPUs (AMD EPYC).", "ωB97X-D3(BJ) relaxations of an anion, with its vibrations, and its single points in four functionals and with spin–orbit coupling, in PySCF, 3 runs (1 to 6 atoms): 4 to 500 s each on 4 vCPUs (AMD EPYC)."]}